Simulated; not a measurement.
{"formula": "CeO2", "space_group": "Fm-3m", "property": "relaxed structure and ground state", "method": {"name": "HSEsol", "program": "dft", "in_general": "The crystal is relaxed with density functional theory in a plane-wave PAW code, using HSEsol, a hybrid of PBEsol with a quarter of exact exchange at short range, with spin. DFT starts from a learned potential's guess (PET-MAD or PET-OMat) where that lies near the starting structure, and from the starting structure too where the guess goes far. A few collinear magnetic orders are tried wherever a moment survives, and the relaxation keeps the starting symmetry unless such an order lowers it. All this is at 0 K, for perfectly ordered crystals, without zero-point energy, spin–orbit coupling, a Hubbard U or long-range dispersion forces. Here r²SCAN relaxes each crystal first and searches its magnetic orders. HSEsol then relaxes it again on a coarser k-mesh, and its energy is corrected to the usual mesh by the change that r²SCAN shows between the two. In HSE06, where we tested it, that leaves an error of about 2 meV per atom in an insulator, and up to 20 in a metal. Where both functionals give a crystal no moments and a gap of over 0.15 eV, and r²SCAN shows that the coarser mesh displaces its structure, that is corrected in the same way.", "caveats": ["Elemental Ce has several states of the f electrons in HSEsol, and we haven't checked that the lowest is found. So a formation energy is less sure than usual.", "HSEsol keeps HSE06's screening length, which HSE06's authors chose partly by its agreement with 13 solids' measured band gaps, and this crystal may have been among them."]}, "notes": ["Elemental Ce has several states of the f electrons in HSEsol, and we haven't checked that the lowest is found. So a formation energy is less sure than usual."], "values": {"volume_Å3_per_atom": 12.81, "density_g_per_cm3": 7.44, "formation_energy_eV_per_atom": -3.612, "band_gap_eV": 3.69, "least_direct_gap_eV": 3.85, "magnetic_order": "none"}, "structure": {"cell": {"a": 5.357}, "sites": [["Ce", "4a", 0, 0, 0], ["O", "8c", 0.25, 0.25, 0.25]], "relaxed_in": "HSEsol", "starting_structure": "a measured one from the Crystallography Open Database", "before_relaxation": {"space_group": "Fm-3m", "cell": {"a": 5.41}, "sites": [["Ce", "4a", 0, 0, 0], ["O", "8c", 0.25, 0.25, 0.25]]}}, "measured": ["Measured at 295 K: a = 5.410 Å (Artini et al., Inorganic Chemistry, 2015; COD 4343161). The relaxed volume is 2.9% smaller."], "notes_on_the_results": {"notes": ["Relaxed CeO₂: space group Fm-3m, 3 atoms in the primitive cell, 12.81 Å³ per atom, 7.44 g/cm³", "Neighbours: Ce has 8 O at 2.32 Å [CeO₈ cube]. O has 4 Ce at 2.32 Å. The shortest Ce–Ce distance is 3.79 Å.", "Formation energy: −3.612 eV per atom, from fcc Ce (space group Fm-3m, ferromagnetic in the lowest state that our search found in HSEsol) and O₂ molecules.", "Magnetism: no moments.", "r²SCAN had relaxed the crystal to 13.40 Å³ per atom.", "Band gap (HSEsol): 3.69 eV, indirect, from a point near k = (0.53, 0.53, 0) to L. The least direct gap is 3.85 eV, at a point near k = (0.56, 0.56, 0). On this structure r²SCAN's gap is 2.35 eV, and its least direct gap is 2.46 eV. Here k is in the reciprocal axes of the conventional cell."]}, "run_times": {"this_calculation": ["r²SCAN single point, 4 runs (3 atoms): from 2 s to 7 s (both of those: 1,024 k-points) on 4 vCPUs (Intel Xeon), summing to 15 s.", "r²SCAN relaxation (3 atoms, 6×6×6 k-mesh, 4 steps): 3 s on 4 vCPUs (AMD EPYC 9R45).", "HSEsol relaxation (3 atoms, 5×5×5 k-mesh, 5 steps): 38 s on 16 vCPUs (Intel Xeon).", "r²SCAN single point with band energies, 2 runs (3 atoms, 6×6×6 k-mesh): 2 s (bands at 69 k-points) and 3 s (bands at 22 k-points) on 4 vCPUs (Intel Xeon).", "HSEsol single point with band energies (3 atoms, 6×6×6 k-mesh, bands at 4 k-points): 46 s on 16 vCPUs (Intel Xeon).", "Together these used 24 vCPU-minutes."]}}